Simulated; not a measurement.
{"formula": "FeSn(PO4)2", "space_group": "P2_1/m", "property": "lattice thermal conductivity", "of": {"temperature_K": 600}, "method": {"name": "the phonons' Boltzmann equation with three-phonon, four-phonon and isotope scattering but none by spins, and wave-like tunnelling between branches, on forces from r²SCAN+U", "program": "The DFT code, phono3py 4.13 and FourPhonon 1.3, with our own scripts for the force constants", "known_error": "In our test of r²SCAN near 300 K on 44 crystals that are bonded in three dimensions, it lay typically 13% above single crystals' measured values and 50% above polycrystals', and one in ten was off by a factor of 2. None of those was a metal or a magnet, or held hydrogen."}, "notes": ["The crystal is taken as perfectly ordered, and any mixing of its elements on one kind of site, as in a solid solution, would usually lower the conductivity, and greatly if their masses differ widely.", "The conductivity is a mean over directions, for the perfect lattice as it is at 0 K, whether or not that survives to this temperature.", "The force constants were fitted to the forces in 36 randomly displaced supercells, with Born charges found by perturbation theory with PBEsol+U, on the crystal as relaxed in that, with a U of 3.5 eV on Fe.", "The strongest bonds set the cubic forces' share, which says little of a loosely held atom.", "The carriers' medians are weighted by the heat that each mode carries, and that of the free path needn't be the product of the other two. These medians follow whichever modes still carry the heat, so more scattering can raise them.", "Branches are counted from the lowest at each wavevector.", "The phonons' mesh has 315 wavevectors, and a listed mode's share of the heat is that of all its equivalent wavevectors together. The modes nearest Γ also stand for the longer waves that the mesh misses, so their shares, and those of the lowest frequencies, depend on the mesh.", "Tunnelling between branches is in the conductivity, and is left out of the shares of the heat and of the medians.", "An element's sites are numbered in the order in which the structure lists them.", "The heat capacity and the diffusivity too are the vibrations' alone.", "Wavevectors q are in the reciprocal axes of the conventional cell.", "The values leave out spin–orbit coupling.", "The remaining notes are on the crystal's structure and ground state.", "In our tests on oxides, the gap in r²SCAN with a U missed measured ones by 0.5 eV on average, and was about as often too wide as too narrow.", "r²SCAN+U can choose the wrong magnetic order, or give one to a crystal that really has none."], "structure": {"cell": {"a": 4.945, "b": 5.937, "c": 9.886, "beta": 91.1}, "sites": [["Fe", "2e", 0.0696, 0.25, 0.2262], ["Sn", "2e", 0.4319, 0.25, 0.7233], ["P", "2e", 0.6102, 0.25, 0.4117], ["P", "2e", 0.865, 0.25, 0.9091], ["O", "2e", 0.1643, 0.25, 0.8717], ["O", "2e", 0.3093, 0.25, 0.3898], ["O", "2e", 0.6823, 0.25, 0.5637], ["O", "2e", 0.8418, 0.25, 0.0598], ["O", "4f", 0.2911, 0.5503, 0.1618], ["O", "4f", 0.2476, 0.5443, 0.6567]], "relaxed_in": "r²SCAN+U (U = 2.5 eV on Fe)", "starting_structure": "a calculated one from the Materials Project"}, "values": {"conductivity_W_per_m_K": 2.9, "conductivity_by_axis_W_per_m_K": {"a": 3.0, "b": 3.1, "c": 2.6}, "principal_conductivities_W_per_m_K": [2.5, 3.1, 3.2], "isotopically_pure_conductivity_W_per_m_K": 2.9, "conductivity_in_100_nm_grains_W_per_m_K": 2.3, "conductivity_by_axis_within_one_100_nm_grain_W_per_m_K": {"a": 2.3, "b": 2.5, "c": 2.0}, "frequency_below_which_heat_is_carried_in_100_nm_grains_cm-1": {"50%": 63, "90%": 183}, "percent_of_heat_by_the_lowest_three_branches_in_100_nm_grains": 72, "lattice_thermal_diffusivity_mm2_per_s": 0.98, "isochoric_heat_capacity_MJ_per_m3_K": 2.97, "heat_carriers": {"median_free_path_nm": 22, "median_speed_km_per_s": 2.9, "median_lifetime_ps": 6.9, "percent_of_heat_capacity_that_carries_half_the_heat": 0.61}, "frequency_below_which_heat_is_carried_cm-1": {"50%": 54, "90%": 145}, "percent_of_heat_by_frequency_cm-1": {"0 to 50": 45, "50 to 100": 39, "100 to 150": 7, "150 to 200": 3, "200 to 250": 1, "250 to 300": 1, "over 300": 5}, "percent_of_heat_by_branch": {"1": 28, "2": 29, "3": 22, "4": 5, "5": 4, "6": 1, "7 to 72": 12}, "modes_that_carry_the_most_heat": [{"branch": 3, "at": "q = (1/9, 0, 0)", "equivalent_wavevectors": 2, "frequency_cm-1": 37, "speed_km_per_s": 4.7, "lifetime_ps": 26, "percent_of_heat": 3.8}, {"branch": 2, "at": "q = (0, 1/7, 0)", "equivalent_wavevectors": 2, "frequency_cm-1": 26, "speed_km_per_s": 3.2, "lifetime_ps": 35, "percent_of_heat": 2.6}, {"branch": 2, "at": "q = (1/9, 1/7, 0)", "equivalent_wavevectors": 4, "frequency_cm-1": 38, "speed_km_per_s": 3.3, "lifetime_ps": 20, "percent_of_heat": 2.6}, {"branch": 2, "at": "q = (1/9, 0, 0)", "equivalent_wavevectors": 2, "frequency_cm-1": 24, "speed_km_per_s": 3.4, "lifetime_ps": 32, "percent_of_heat": 2.5}, {"branch": 2, "at": "q = (0, 0, 1/5)", "equivalent_wavevectors": 2, "frequency_cm-1": 23, "speed_km_per_s": 3.3, "lifetime_ps": 39, "percent_of_heat": 2.4}, {"branch": 2, "at": "q = (0, 1/7, 1/5)", "equivalent_wavevectors": 4, "frequency_cm-1": 39, "speed_km_per_s": 3.7, "lifetime_ps": 15, "percent_of_heat": 2.3}, {"branch": 1, "at": "q = (0, 0, 1/5)", "equivalent_wavevectors": 2, "frequency_cm-1": 19, "speed_km_per_s": 2.9, "lifetime_ps": 44, "percent_of_heat": 2.1}, {"branch": 3, "at": "q = (0, 0, 1/5)", "equivalent_wavevectors": 2, "frequency_cm-1": 33, "speed_km_per_s": 4.0, "lifetime_ps": 21, "percent_of_heat": 1.9}], "heat_capacity_weighted_anharmonic_linewidth_percent_of_frequency": 3.8, "cubic_forces_at_classical_thermal_displacements_percent_of_harmonic": 18, "four_phonon_percent_of_heat_carrying_phonons_scattering": 14, "tunnelling_percent_of_conductivity": 14}, "ground_state": {"method": "r²SCAN+U", "program": "dft", "energy_above_hull_meV_per_atom": 29, "magnetic_order": "antiferromagnetic"}, "notes_on_the_results": {"notes": ["The direction of the lowest principal value lies 30° from c.", "The forces are those of the antiferromagnetic state that was calculated, at 0 K. Its spins or orbitals then have less symmetry than the crystal, so the fit averages the force constants over their domains, and misses the harmonic forces by 0.4%. Heat that the spins carry is left out, and so is their scattering of phonons. That scattering would lower the lattice's part, above all where the spins are disordered. In our test at 300 K, MnF₂, MnO and MnTe, and NiO and Fe₂O₃ with a U, came out at 0.7 to 1.4 times their measured conductivities, but Cr₂O₃ at 3.4 times.", "The conductivity would be 17% higher without four-phonon scattering, and unchanged in the relaxation-time approximation.", "Our own correction for the longest sound waves, which phono3py's mesh samples poorly, gives 14% of the conductivity.", "The grains' walls are taken to scatter every phonon. The conductivity in grains includes 0.42 W/(m K) of tunnelling, which was calculated again with the walls' scattering added to the modes' widths. The values by axis within one grain include tunnelling.", "Tunnelling isn't calculated again for the mean values without four-phonon scattering and with one isotope of each element, but is held at 0.42 W/(m K).", "By the fitted force constants, the lowest optical mode at Γ is 64 cm⁻¹, moving the atoms mostly along a, with 36% of its kinetic energy on O (15% on O5), 35% on Sn, 16% on Fe and 14% on P (10% on P2); and the lowest mode of the waves that double the cell, at q = (0, 0, 1/2), is 40 cm⁻¹, moving the atoms mostly along a, with 35% of its kinetic energy on O, 33% on Sn, 17% on P and 15% on Fe. A mode can be low because its atoms are heavy, so these shares needn't show which atom is held most loosely.", "A separate calculation of its harmonic spectrum, by frozen waves, found no imaginary mode at its own wavevectors."]}, "run_times": {"this_property": ["Drawing of randomly displaced supercells: 4 s on 4 vCPUs (Intel Xeon).", "r²SCAN+U single point, 40 runs (spin-polarised): from 2.0 min (144 atoms, 4 k-points) to 16 min (240 atoms, 2×2×2 k-mesh) on 16 vCPUs (Intel Xeon), summing to 4.2 h.", "PBEsol+U single point, 3 runs (48 atoms, spin-polarised): from 19 s (18 k-points) to 45 s (75 k-points) on 16 vCPUs (Intel Xeon), summing to 89 s.", "PBEsol+U search for the lowest filling of the orbitals (48 atoms, 9 k-points, spin-polarised, light settings): 93 s on 16 vCPUs (Intel Xeon).", "PBEsol+U relaxation (48 atoms, 18 k-points, spin-polarised, 7 steps): 32 s on 16 vCPUs (Intel Xeon).", "PBEsol+U single point with band energies, 2 runs (48 atoms, 75 k-points, spin-polarised): 80 s (bands at 7 k-points) and 3.4 min (bands at 88 k-points) on 16 vCPUs (Intel Xeon).", "PBEsol+U DFPT permittivity and Born charges with their ground state (48 atoms, 45 k-points, 96-point k-mesh for the field's response in a reduced basis, spin-polarised): 24 min on 32 vCPUs (Intel Xeon).", "phono3py and FourPhonon, phonon Boltzmann transport with three-phonon scattering and randomly sampled four-phonon processes, after a fit of force constants to given forces (24 atoms, 315 three-phonon q-points): 7.1 min on 16 vCPUs (AMD EPYC).", "Together these used 85 vCPU-hours."]}}